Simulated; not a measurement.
{"formula": "C14H21N3OS", "space_group": "P-1", "property": "spin–orbit splittings at the band edges", "method": {"name": "r²SCAN with spin–orbit coupling", "program": "dft", "known_error": "In our tests on 11 semiconductors with no atom heavier than tellurium, r²SCAN's split-off energies were typically 5% under the measured ones (in Carrier and Wei, arXiv:cond-mat/0403409), while its gaps are usually too narrow, and its spin splittings have had only one test against measurement (Sakano et al., arXiv:1205.3005)."}, "notes": ["The bands, and so the gap, were made self-consistent with spin–orbit coupling, with no atom moved.", "The crystal has an inversion, which with time reversal keeps every level twofold, so no band's spins are split.", "Coordinates of k are in the reciprocal axes of the conventional cell.", "The remaining notes are on the crystal's structure and ground state.", "In a crystal of molecules, the gap in r²SCAN+rVV10 was typically 35 to 45% narrower than by G₀W₀ in our tests."], "values": {"r²SCAN_gap_without_the_coupling_eV": 3.97, "r²SCAN_gap_with_the_coupling_eV": 3.97, "valence_top_at": "Γ", "conduction_bottom_at": "zone-boundary point k = (−0.5, 0.5, 0.5)", "valence_spin_splitting_meV": 0, "valence_spin_splitting_coefficient_α_eV_Å": 0, "conduction_spin_splitting_meV": 0, "conduction_spin_splitting_coefficient_α_eV_Å": 0}, "structure": {"cell": {"a": 5.495, "b": 10.546, "c": 12.741, "alpha": 97.91, "beta": 98.06, "gamma": 95.67}, "sites": [["C", "2i", 0.0272, 0.1848, 0.4829], ["C", "2i", 0.0869, 0.7837, 0.9602], ["C", "2i", 0.1705, 0.0174, 0.7619], ["C", "2i", 0.1859, 0.1493, 0.7966], ["C", "2i", 0.2374, 0.7853, 0.5464], ["C", "2i", 0.2555, 0.6427, 0.5125], ["C", "2i", 0.3312, 0.8239, 0.6673], ["C", "2i", 0.3458, 0.9661, 0.7047], ["C", "2i", 0.3521, 0.6045, 0.1027], ["C", "2i", 0.3766, 0.2338, 0.7744], ["C", "2i", 0.4014, 0.4663, 0.7379], ["C", "2i", 0.4049, 0.376, 0.8214], ["C", "2i", 0.4501, 0.8167, 0.285], ["C", "2i", 0.4662, 0.9484, 0.3193], ["H", "2i", 0.0446, 0.0834, 0.4575], ["H", "2i", 0.0211, 0.9533, 0.7807], ["H", "2i", 0.0339, 0.5887, 0.9072], ["H", "2i", 0.0897, 0.2067, 0.5695], ["H", "2i", 0.048, 0.1872, 0.8412], ["H", "2i", 0.1538, 0.2426, 0.4438], ["H", "2i", 0.1431, 0.5841, 0.5564], ["H", "2i", 0.2002, 0.9685, 0.0362], ["H", "2i", 0.187, 0.6129, 0.4269], ["H", "2i", 0.2085, 0.7712, 0.7118], ["H", "2i", 0.2228, 0.448, 0.6856], ["H", "2i", 0.2544, 0.3904, 0.8679], ["H", "2i", 0.2981, 0.7529, 0.302], ["H", "2i", 0.3275, 0.986, 0.3638], ["H", "2i", 0.3589, 0.8419, 0.5041], ["H", "2i", 0.4188, 0.8615, 0.0513], ["H", "2i", 0.43, 0.5671, 0.7756], ["H", "2i", 0.446, 0.6203, 0.5282], ["H", "2i", 0.4537, 0.5489, 0.3111], ["H", "2i", 0.4632, 0.3292, 0.0163], ["H", "2i", 0.485, 0.2072, 0.3147], ["O", "2i", 0.1514, 0.5714, 0.1286], ["N", "2i", 0.1628, 0.6652, 0.9404], ["N", "2i", 0.2466, 0.8774, 0.0201], ["N", "2i", 0.3707, 0.6371, 0.0037], ["S", "2i", 0.2018, 0.1936, 0.0949]], "relaxed_in": "r²SCAN+rVV10", "starting_structure": "a measured one from the Crystallography Open Database"}, "ground_state": {"method": "r²SCAN+rVV10", "program": "dft", "energy_above_hull_meV_per_atom": 132, "magnetic_order": "none"}, "notes_on_the_results": {"notes": ["Without the coupling, neither edge is a threefold level that lies clear of the other bands, so no split-off energy is given."]}, "run_times": {"this_property": ["r²SCAN single point, 2 runs (80 atoms): 15 s (16 k-points) and 24 s (63 k-points) on 16 vCPUs.", "r²SCAN single point with band energies, 3 runs (80 atoms, 16 k-points): from 14 s (bands at 15 k-points) to 25 s (bands at 80 k-points) on 16 vCPUs (AMD EPYC), summing to 56 s.", "r²SCAN+SOC single point with band energies (80 atoms, 16 k-points, with a search for the band edges over many further k-points): 33 s on 16 vCPUs (AMD EPYC).", "Together these used 34 vCPU-minutes."]}}